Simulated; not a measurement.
{"formula": "AgPb(SeO3)2", "space_group": "C2/c", "property": "relaxed structure and formation energy", "method": {"name": "r²SCAN", "program": "dft", "known_error": "On oxides and halides in our tests, it missed measured formation enthalpies by 0.07 eV per atom and volumes by 1% on average. Its competing phases and elements may have used any of our builds. Put on one zero, their energies agreed within 0.13 meV per atom in nine of ten, but about one magnetic run in fifty ended in another state."}, "notes": ["A learned potential took the relaxation's first steps, and DFT finished it. No distortion of lower symmetry was looked for, except any that an order of spins or orbitals brings, so the crystal may be unstable against one.", "The values with spin–orbit coupling rest on a further run, with no atom moved and the spins started along c. All the others leave it out. In our tests on four compounds of Pb, formation energies lay 0.12 eV per atom below measured enthalpies on average without the coupling, and 0.03 below with it.", "The hull is built from a list of measured and predicted phases of these elements, in the same method. Most of those were relaxed by a learned potential and then loosely by DFT, which in a few left the potential's cell as it was.", "In our tests the cohesive energies of 22 transition metals missed by 0.4 eV per atom on average, and a compound carries its elements' errors in proportion.", "Without spin–orbit coupling, which lowers free atoms of Tl, Pb, Bi and Po, the cohesive energy is too high.", "A label such as O1 counts that element's sites, in the structure's order.", "The formation energy is relative to fcc Ag, fcc Pb, trigonal Se and O₂ molecules.", "Our list of phases has no other structure of this formula, so none was compared.", "Its gap is called direct or indirect in the zone of the magnetic cell, which is twice as large as the crystal's primitive cell and folds its bands.", "r²SCAN can choose the wrong magnetic order, or give one to a crystal that really has none."], "caution": "Some of these results are doubtful; see the notes after them.", "structure": {"cell": {"a": 8.48, "b": 11.212, "c": 7.493, "beta": 113.18}, "sites": [["Ag", "4e", 0, 0.0902, 0.25], ["Pb", "4e", 0, 0.7214, 0.25], ["Se", "8f", 0.2077, 0.4213, 0.2956], ["O", "8f", 0.0849, 0.1191, 0.5562], ["O", "8f", 0.1911, 0.3335, 0.1078], ["O", "8f", 0.2364, 0.4377, 0.724]], "relaxed_in": "r²SCAN", "before_relaxation": {"source": "a calculated one from the Alexandria database", "space_group": "C2/c", "cell": {"a": 8.664, "b": 11.562, "c": 7.68, "beta": 114.88}, "sites": [["Ag", "4e", 0, 0.0897, 0.25], ["Pb", "4e", 0, 0.7247, 0.25], ["Se", "8f", 0.2074, 0.422, 0.2864], ["O", "8f", 0.0853, 0.1194, 0.5565], ["O", "8f", 0.195, 0.3342, 0.1022], ["O", "8f", 0.234, 0.4389, 0.7164]]}}, "values": {"formation_energy_eV_per_atom": -0.816, "energy_above_hull_meV_per_atom": 58, "cohesive_energy_eV_per_atom": 3.59, "band_gap_eV": 0.61, "gap_is_direct": false, "least_direct_gap_eV": 0.66, "density_g_per_cm3": 5.77, "volume_Å3_per_atom": 16.37, "magnetic_order": "antiferromagnetic", "kind_of_order_is_decided_in_this_method": true, "net_moment_μB_per_formula_unit": 0.0, "formation_energy_with_spin_orbit_eV_per_atom": -0.778, "band_gap_with_spin_orbit_eV": 0.59, "dimensions_of_bonding": 3, "is_polar": false, "nearest_neighbours_Å": {"Se–O": 1.68, "Ag–O": 2.14, "Pb–O": 2.58}, "neighbours": {"Ag": "6 O (2 at 2.14, 2 at 2.19 and 2 at 2.99 Å) [2 more O at 3.54 Å]", "Pb": "8 O at 2.58 to 2.75 Å", "Se": "3 O (1 at 1.68, 1 at 1.72 and 1 at 1.73 Å) [SeO₃ trigonal pyramid]", "O1": "1 Se at 1.73 Å, 2 Ag at 2.14 and 2.99 Å and 1 Pb at 2.58 Å", "O2": "1 Se at 1.68 Å and 2 Pb at 2.60 and 2.72 Å", "O3": "1 Se at 1.72 Å, 1 Ag at 2.19 Å (Se–O–Ag 112°) and 1 Pb at 2.75 Å"}, "shortest_distances_of_other_pairs_Å": {"Ag–Se": 3.24}, "lowest_mixture_of_other_formulas": [{"formula": "PbSe2O5", "space_group": "P2_1/c", "share_of_atoms": 0.4, "formation_energy_eV_per_atom": -0.983, "structure_is_from": "the Materials Project"}, {"formula": "Ag2SeO3", "space_group": "P2_1/c", "share_of_atoms": 0.3, "formation_energy_eV_per_atom": -0.561, "structure_is_from": "the Materials Project"}, {"formula": "PbSeO4", "space_group": "P2_1/c", "share_of_atoms": 0.3, "formation_energy_eV_per_atom": -1.043, "structure_is_from": "the Materials Project"}], "energy_above_that_mixture_meV_per_atom": 58}, "notes_on_the_results": {"notes": ["Through its 6 O, Ag shares edges with 2 Ag, 1 Pb and 2 Se, and corners with 4 Pb and 2 Se. Through its 8 O, Pb shares edges with 1 Ag, 2 Pb and 2 Se, and corners with 4 Ag and 4 Se. Through its 3 O, Se shares edges with 1 Ag and 1 Pb, and corners with 1 Ag and 2 Pb.", "Spin–orbit coupling changes the gap by at most a third, and on average narrows the direct gaps by under a third of the least one, so the bands are taken not to be inverted by it. Its band edges weren't searched for again with spin–orbit coupling, so its gap with that may be too wide.", "Without a U, the gap in r²SCAN of a compound with moments on an open d shell can be several times too narrow."]}, "run_times": {"relaxation_and_ground_state": ["The learned potential PET-MAD, first guess at the structure, which DFT may not use (20 atoms): 12 s on 4 vCPUs (AMD EPYC).", "r²SCAN single point, 2 runs (20 atoms): 19 s (4×4×4 k-mesh, light settings) and 45 s (36 k-points, spin-polarised) on 4 vCPUs (Intel Xeon).", "r²SCAN single point, 11 runs (spin-polarised): from 22 s to 38 s (both of those: 40 atoms, 32 k-points, light settings) on 16 vCPUs (Intel Xeon), summing to 5.7 min.", "r²SCAN relaxation, 4 runs (spin-polarised): from 28 s (20 atoms, 144 k-points, 2 steps) to 1.8 min (40 atoms, 72 k-points, 4 steps) on 16 vCPUs (Intel Xeon), summing to 3.7 min.", "r²SCAN single point with band energies, 4 runs (40 atoms, spin-polarised): from 38 s (24 k-points, bands at 15 k-points) to 1.9 min (72 k-points, bands at 87 k-points) on 16 vCPUs (Intel Xeon), summing to 5.3 min.", "r²SCAN+SOC single point with band energies (40 atoms, 24 k-points, bands at 15 k-points): 1.9 min on 16 vCPUs (Intel Xeon).", "Together these used 4.5 vCPU-hours."]}}